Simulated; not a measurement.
{"step": "Si3H8* → SiH3SiH2* + SiH3*", "face": "NbSi₂(10-12)", "about": "Part of a network of reactions for the thermal atomic layer deposition of NbSi2 on itself. The slab was cut from the crystal at rev-vdW-DF2's lattice (a = 4.810, c = 6.607 Å), and is 7.6 Å thick, with its lowest 52% of atoms held and Si outermost. In rev-vdW-DF2 it had the lowest surface energy, by only 1 to 3%, of 24 endings of 6 low-index faces that aren't polar, each in its smallest cell, at chemical potentials midway between those of the film's equilibria with its two neighbouring solids. In rev-vdW-DF2's tests of this slab with Cl, CO and an adatom, a finer k-mesh than the energies' moved an energy of adsorption by up to 0.006 eV (0.5%), a wider cell (where the site was the same) by 0.01 eV (1.0%), and more held layers by 0.03 eV (2.5%), where the percentages are of those energies' mean size.", "method": "Plane-wave PAW DFT in our DFT code. rev-vdW-DF2 made the structures and vibrations, from starts that learned potentials proposed, and r²SCAN+rVV10, optB88-vdW and RPBE are single points on those structures. optB88-vdW is close kin to rev-vdW-DF2, so their agreement shows little, and RPBE has no dispersion, so it binds large fragments too weakly. A star marks what is adsorbed. Each fragment is alone in its cell on a clean face, where a film that grows is crowded and rough. Energies are electronic, with no zero-point energy unless they say so. The slab is Nb27Si60, with its lowest 45 atoms held, in a cell of 1.53 nm² by 25 Å, with a dipole correction. Its k-mesh is 2×2 shifted for structures and 3×3 shifted for energies, which are extrapolated from a Gaussian smearing of 0.2 eV. Each energy had a search for lower electronic states. rev-vdW-DF2's also tested for a magnet, and the other methods have spin only where it found one. Wavenumbers are with the slab held still, so by the reduced mass the stretch of a bond to one of its atoms is too low, by up to about half where that atom is much the lighter. Reactants and products are each at their lowest found, and apart, from runs that aren't among those timed here. For a metal complex that any cycle doses, a whole silane, H2, O2, O3 and N2O, that is only among the forms in which it lands from the gas. Free molecules and solids were relaxed in rev-vdW-DF2 too, in cells and meshes of their own, and each method has one cutoff for them and the slab. Atoms count as bonded within 1.22 times the sum of their covalent radii plus 0.1 Å, and hollows of different stacking aren't told apart.", "search": "The learned potential PET-MAD began 18 scans and 40 guesses with the bonds half made, and refined the lowest, which it also tried at 24 other places. Another learned potential climbed from 32 copies of the lowest tops. DFT tried 4 of the lowest paths, and a lower one may exist. Moves between sites and conformers are taken to be faster than the step. One calculator jumped between all these structures, which is the likely cause of any warning on its trajectory's energy.", "known_errors": ["Against 15 barriers of small molecules on Ru, Rh, Ir and NiAl, derived from measurements (three are those of functionals that match molecular beams, one of them RPBE), the mean absolute error was 0.41 eV (46% of the mean size) in rev-vdW-DF2, 0.50 (55%) in r²SCAN+rVV10, 0.35 (39%) in optB88-vdW and 0.16 (18%) in RPBE. On average rev-vdW-DF2 put the 7 from the gas 0.56 eV (77%) too low, the 5 splittings on the surface 0.29 eV (31%) too low and the 3 recombinations 0.28 eV (22%) too high. In rev-vdW-DF2, 29 differences between them of over 0.2 eV (0.87 on average) were 58% off, and 86% had the right sign. So rev-vdW-DF2 missed our pass mark (0.2 eV and 25%, with differences under 50% off and 85% right in sign). RPBE met it. Trends between faces are barely tested. No measured case had a halogen, a precursor or a large ligand, or was on Mo or a silicide.", "A random 162 steps were searched again on PET-MAD alone, about three times as hard and from another seed. In rev-vdW-DF2 its top was over 0.1 eV lower (about 14% of a typical barrier) in 24, and that much higher in 11. Only 10 of the lower ones were converged saddles that lead to the products, and those were at most 0.5 eV lower.", "As a test of the program alone, VASP made r²SCAN+rVV10 single points on the same structures for 1099 steps of smaller fragments without spin. Its barriers differed from our DFT code's by a mean 0.004 eV (0.6% of their mean size), and by at most 0.03."], "outcome": "In DFT a rough band between a minimum of the reactants and one of the products showed no saddle above both, so the top is the highest minimum on it.", "top_above_the_reactants_eV": {"rev-vdW-DF2": 0.0, "r²SCAN+rVV10": 0.0, "optB88-vdW": 0.0, "RPBE": 0.0, "range": "0.00 eV, of values near zero (0.00 eV without RPBE)"}, "top_above_the_free_molecule_eV": {"rev-vdW-DF2": -1.53, "r²SCAN+rVV10": -1.59, "optB88-vdW": -1.12, "RPBE": -0.15, "range": "1.44 eV, 131% of their mean size (0.47 eV without RPBE)", "signs": "agree"}, "reaction_energy_eV": {"rev-vdW-DF2": -0.98, "r²SCAN+rVV10": -1.1, "optB88-vdW": -0.96, "RPBE": -0.93, "range": "0.17 eV, 17% of their mean size (0.14 eV without RPBE)", "signs": "agree"}, "rates": {"about": "By transition-state theory, at kT/h over the highest in free energy of the top and the two sides, with no tunnelling, diffusion or count of equivalent paths. Where two fragments meet, a constant is per site, and is to be multiplied by both coverages. The adsorbate's atoms vibrate harmonically on a rigid slab, with imaginary modes and those under 50 cm⁻¹ raised to that, which understates the entropy of what is loosely bound.", "°C": [200, 300, 400], "forward": {"rev-vdW-DF2_zero_point_change_to_the_top_eV": 0.0, "rev-vdW-DF2_prefactor_over_the_top_at_300_°C_per_s": "1.2e+13", "log10_rate_constant_per_s": {"rev-vdW-DF2": [13.0, 13.1, 13.1], "r²SCAN+rVV10": [13.0, 13.1, 13.1], "optB88-vdW": [13.0, 13.1, 13.1], "RPBE": [12.9, 13.0, 13.1], "range": [0.1, 0.1, 0.0], "range_without_RPBE": [0.0, 0.0, 0.0]}}, "backward": {"rev-vdW-DF2_zero_point_change_to_the_top_eV": -0.02, "rev-vdW-DF2_prefactor_over_the_top_at_300_°C_per_s": "3.3e+13", "log10_rate_constant_per_s": {"rev-vdW-DF2": [3.2, 5.1, 6.4], "r²SCAN+rVV10": [1.9, 4.0, 5.5], "optB88-vdW": [3.4, 5.2, 6.5], "RPBE": [3.6, 5.4, 6.7], "range": [1.7, 1.4, 1.2], "range_without_RPBE": [1.5, 1.2, 1.0]}}, "from_the_gas": {"about": "Of an ideal gas that is trapped at every collision, and then either leaves or takes this step, on 15 sites a nm².", "collisions_per_site_and_s_at_10_Pa": [8400.0, 7600.0, 7000.0], "log10_chance_per_collision": {"rev-vdW-DF2": [0.0, 0.0, 0.0], "r²SCAN+rVV10": [0.0, 0.0, 0.0], "optB88-vdW": [0.0, 0.0, 0.0], "RPBE": [-4.2, -4.5, -4.6], "range": [4.2, 4.5, 4.6], "range_without_RPBE": [0.0, 0.0, 0.0]}}}, "in_rev-vdW-DF2": {"apart": {"Si3H8*": "Si to 2 Nb and 1 Si (×2); H to 1 Nb (×4); Si to 1 Si", "SiH3SiH2*": "Si to 1 Nb and 2 Si; H to 1 Nb (×3); Si to 2 Nb and 2 Si", "SiH3*": "Si to 1 Nb and 1 Si; H to 1 Nb"}, "along_the_path": {"before": {"eV_against_the_top_on_the_structures_mesh": 0.0, "parting_Si1–Si5_Å": 2.46, "bonded": "Si to 2 Nb and 1 Si (×2); H to 1 Nb (×4); Si to 1 Si"}, "top": {"eV_against_the_top_on_the_structures_mesh": 0.0, "parting_Si1–Si5_Å": 2.46, "bonded": "Si to 2 Nb and 1 Si (×2); H to 1 Nb (×4); Si to 1 Si"}, "after": {"eV_against_the_top_on_the_structures_mesh": -0.48, "parting_Si1–Si5_Å": 3.71, "bonded": "Si to 2 Nb and 2 Si; H to 1 Nb (×4); Si to 1 Si; Si to 2 Nb and 1 Si"}}, "at_the_top": {"bonds_to_the_slab_Å": {"Si1–Si(s)": [2.52], "Si1–Nb(s)": [2.66, 2.76], "H2–Nb(s)": [1.89], "H3–Nb(s)": [1.97], "Si5–Si(s)": [2.8], "Si8–Nb(s)": [2.69, 2.76], "Si8–Si(s)": [2.75], "H9–Nb(s)": [1.9], "H11–Nb(s)": [1.93]}, "own_bonds_Å": {"Si1–H2": 1.73, "Si1–H3": 1.66, "Si1–H4": 1.5, "Si1–Si5": 2.46, "Si5–H6": 1.51, "Si5–H7": 1.5, "Si5–Si8": 2.42, "Si8–H9": 1.7, "Si8–H10": 1.51, "Si8–H11": 1.68}, "bader_charge_e": -0.92, "bader_charges_e": {"Si1": 1.28, "Si5": 1.17, "Si8": 1.31}, "work_function_eV": {"clean": 4.98, "with_it": 4.75}, "d_band_centre_of_the_bonded_atoms_when_clean_eV": 0.62, "largest_move_of_a_slab_atom_Å": 0.21, "wavenumbers_cm-1": "86 106 122 152 155 228 256 317 362 373 441 465 497 525 542 590 607 623 691 695 855 950 1110 1171 1243 1299 1354 1431 1446 2056 2059 2067 2100", "structure_Å": "Si1 0.00 0.00 1.26; H2 -0.80 1.43 0.70; H3 0.93 -1.37 1.28; H4 -1.01 -0.40 2.30; Si5 1.42 1.70 2.33; H6 0.29 2.46 2.97; H7 2.29 1.10 3.40; Si8 3.03 3.18 1.28; H9 4.23 1.99 1.20; H10 3.74 3.82 2.44; H11 2.32 4.64 0.82; Nb(s) -0.46 1.09 -1.13; Nb(s) 0.91 -1.78 -0.65; Si(s) 1.98 0.60 -0.18; Nb(s) 2.78 4.63 -1.05; Nb(s) 4.20 1.79 -0.69; Si(s) 5.21 4.23 -0.01"}}, "notes": ["Another path has a saddle in rev-vdW-DF2, at +0.14 eV from this top."], "doubts": ["Some of these results are doubtful; see the notes after them."], "notes_on_the_results": {"doubts": ["On PET-MAD the molecule broke as it landed in 33 of 112 tries, so it probably also has a faster way to split than this one."]}, "run_times": ["a search for a fragment's poses with the learned potential PET-MAD (98 atoms): 1,390 s on 16 vCPUs (AMD EPYC).", "a search for a step's saddles with the learned potential PET-MAD (98 atoms): 1,120 s on 16 vCPUs (AMD EPYC).", "rev-vdW-DF2 search for a saddle and its ends in our DFT code, with the learned potential PET-MAD choosing the steps, 2 runs (98 atoms): 374 to 2,259 s each on 16 vCPUs (AMD EPYC).", "rev-vdW-DF2 relaxation of a slab in our DFT code (87 atoms): 33 s on 16 vCPUs (AMD EPYC).", "rev-vdW-DF2 single point on a slab in our DFT code, with a search for lower electronic states, 3 runs (87 to 98 atoms): 16 to 286 s each on 16 vCPUs (AMD EPYC).", "r²SCAN+rVV10 single point on a slab in our DFT code, with a search for lower electronic states, 2 runs (87 to 98 atoms): 89 to 179 s each on 16 vCPUs (AMD EPYC).", "optB88-vdW single point on a slab in our DFT code, with a search for lower electronic states, 2 runs (87 to 98 atoms): 48 to 66 s each on 16 vCPUs (AMD EPYC).", "RPBE single point on a slab in our DFT code, with a search for lower electronic states, 2 runs (87 to 98 atoms): 24 to 52 s each on 16 vCPUs (AMD EPYC).", "searches for saddles and their ends with a learned potential, and not DFT (98 atoms): 25 s on one shared H100.", "rev-vdW-DF2 force constants of an adsorbate by finite differences in our DFT code, 2 runs (98 atoms): 489 to 545 s each on 16 vCPUs (AMD EPYC)."]}